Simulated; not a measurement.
{"formula": "ScPaS4", "space_group": "C2/m", "property": "orbital make-up of the electronic states", "method": {"name": "r²SCAN+rVV10, with Löwdin's projections of the states", "program": "our DFT code", "known_error": "In our tests on 61 crystals, our DFT code and VASP agreed within 0.05 eV on a centre and 1 point on a share nine times in ten, but another choice of orbitals often changes a share by 10 to 60% of itself, and typically moves a centre by 0.1 eV, or by 0.3 for an early metal's d and 0.7 for a metal's p."}, "notes": ["Our DFT code projects the states on free atoms' orbitals, made orthogonal by Löwdin's method, and our own script averages over energy, so counts and shares are approximate.", "A shell's centre is the mean energy of the middle 80% of its filled states, over all its element's atoms, and its marks are the means around their 10% and 90% points. Its count includes its share of the bonds, so a formally empty shell has one too.", "In reality the 5f states of Pa are much changed by spin–orbit coupling and by correlation, which are left out, so their figures are only a rough guide.", "The shares of the highest filled and the lowest empty state are means over any states that are degenerate with them. Those within 0.3 eV can differ, since a flatter band nearby can outweigh that state.", "The rest of the states lies in shells that aren't named, such as most elements' outer s, or in no orbital, as between the atoms. Most metals' empty p shells aren't projected on, so their neighbours' counts and shares take in part of that weight.", "The d shells of Sc and Pa are wide enough to take in part of the neighbours' states, so their weight in the filled states can be too high.", "The remaining notes are on the crystal's structure and ground state.", "Few compounds of Pa have been made, so a missing competing phase is likelier than usual.", "The gap in r²SCAN+rVV10 is typically 20 to 30% too narrow, by our tests.", "With spin–orbit coupling a gap in r²SCAN+rVV10 is usually too narrow, so it needn't be nearer the real one than the gap without."], "values": {"filled_shells": {"Sc 3d": {"electrons_per_atom": 1.6, "centre_eV": null, "lower_mark_eV": null, "upper_mark_eV": -1.2}, "Pa 6d": {"electrons_per_atom": 2.7, "centre_eV": null, "lower_mark_eV": null, "upper_mark_eV": -1.7}, "Pa 5f": {"electrons_per_atom": 1.7, "centre_eV": -1.42, "lower_mark_eV": -3.8, "upper_mark_eV": -0.7}, "S 3p": {"electrons_per_atom": 4.5, "centre_eV": -2.03, "lower_mark_eV": -3.4, "upper_mark_eV": -0.8}}, "shares_within_0.3_eV_of_the_valence_band_top_percent": {"S 3p": 89, "Pa 5f": 6, "Pa 6d": 2, "Sc 3d": 1, "the rest": 1}, "shares_within_0.3_eV_of_the_conduction_band_bottom_percent": {"Pa 5f": 87, "Sc 3d": 6, "Pa 6d": 3, "S 3p": 2, "the rest": 2}, "shares_of_the_highest_filled_state_percent": {"S 3p": 95, "Pa 6d": 3, "the rest": 1}, "shares_of_the_lowest_empty_state_percent": {"Pa 5f": 80, "Sc 3d": 15, "S 3p": 2, "the rest": 2}}, "structure": {"cell": {"a": 13.395, "b": 3.932, "c": 6.573, "beta": 119.72}, "sites": [["Sc", "2a", 0, 0, 0], ["Pa", "2d", 0, 0.5, 0.5], ["S", "4i", 0.1211, 0, 0.7923], ["S", "4i", 0.384, 0, 0.7198]], "relaxed_in": "r²SCAN+rVV10", "starting_structure": "a calculated one from the Alexandria database"}, "ground_state": {"method": "r²SCAN+rVV10", "program": "our DFT code", "energy_above_hull_meV_per_atom": 54, "magnetic_order": "none"}, "notes_on_the_results": {"notes": ["Part of Sc 3d lies far down, among the s bands, which pull its lower mark down to −8.4 eV, and can pull its centre too, which comes out at −2.39 eV, so neither is given as a value.", "Part of Pa 6d lies far down, among the s bands, which pull its lower mark down to −12.0 eV, and can pull its centre too, which comes out at −4.43 eV, so neither is given as a value.", "Energies are from the valence-band top, and states are counted down to −12 eV, or −17 for Sc 3d, Pa 6d and S 3p. A shell may have gaps between its marks, so its centre is a mean and needn't be a level. Weight in a distant band can pull a mark far out, and the centre too."]}, "run_times": {"this_property": ["Our DFT code, r²SCAN+rVV10 single point with density of states (6 atoms, 245 k-points, 2,250-point k-mesh for the density of states): 29 s on 16 vCPUs (Intel Xeon)."]}}